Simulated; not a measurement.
{"film": "amorphous In–Ga–Zn oxide (In:Ga:Zn = 5:1:3)", "defect": "one added H", "method": "Plane-wave PAW DFT in VASP 6.6.1, with the potentials In_d, Ga_d_GW, Zn, O and H, at 450 eV, in a periodic amorphous cell of about 72 metal atoms, made self-consistent at the one k-point (¼, ¼, ¼). Each run begins with a rough one in PBEsol, which in a charged cell gives a BRMIX warning, as it starts from neutral atoms. Every run is a single point at a structure that r²SCAN relaxed in our DFT code, in a cell that a learned potential had quenched. A defect's structure is a minimum from a search about one site. It needn't be the lowest there, nor its charge the stable one. The cell has one defect for about 100 O, and a uniform background cancels any charge. Its O are matched to the perfect film's by the least movement, which also names any vacant site, and a distance from the defect is from the nearest of that site and its H. r²SCAN and LAK are meta-GGAs, and HSE06 is a screened hybrid. A quadrupole coupling, as NMR sees it, is C_Q = eQV_zz/h, where V_zz is the largest principal value in size of the electric field gradient at the nucleus, with the atoms at rest and no spin. η is that tensor's asymmetry, from 0 to 1, and near 1 the sign of C_Q means little. Q is 2.85783 for ²H, −25.58 for ¹⁷O, 772 for ¹¹⁵In, 107 for ⁷¹Ga and 122 for ⁶⁷Zn, in mb (Pyykkö, Mol. Phys. 116, 1328, 2018), the last good to 8%. The cores are frozen, so their polarisation is left out. The atoms described are any H, any hydroxyl's O, the nearest metal to any H on metal and, where electrons are trapped, the nearby metal or pair of metals whose spheres gain most s electrons in r²SCAN. Beside an H, those must also match the metals that hold the electrons in our DFT code. If that leaves no O or no metal, the most changed one is added, which is that within 4 Å whose 1s level the defect moves most, up or down. In, Ga and Zn count as bonded to O within 2.65, 2.35 and 2.5 Å, and to H within 2.45, 2.2 and 2.25, and H to O within 1.3.", "film's_making": "The film is modelled by 6 cubic, periodic and stoichiometric cells of 168 atoms, with no surface and no hydrogen of their own. A learned potential cooled each from a melt, at 10 K/ps from 1,900 to 700 K, at no pressure. 2 more of this film's cells were dropped for beginning to crystallise. r²SCAN relaxed the cells to zero pressure, though a cube keeps a shear stress of about 1 GPa, and aged them: it put a vacancy (neutral, and +2) or a proton at each O, or a hydride beside each metal atom, relaxed, undid that and relaxed again, and kept any form that was over 0.04 eV lower with no O–O or metal–metal bond. A wider search can still find lower ones. A sputtered or ALD film isn't made so, and its structure may differ.", "known_errors": "Against PySCF's r²SCAN with all electrons in 11 small molecules, the gradients at In, Ga and Zn were on average 10 to 12% too small with the usual potentials, and 2 to 4% with semicore ones, which free the next s and p shells. With either they were about 4% too small at O, and 3% too large at H. In four cells of amorphous InGaZnO₄, semicore potentials raised In's by 10%, Ga's by 9% and Zn's by 4%. No value here is corrected for that. In five defects' cells with the usual potentials, a cutoff of 600 eV or four k-points moved an element's in r²SCAN by under 1% on average. No larger cell was tried, and no second code has repeated a film.", "lab_check": "Against seven measured couplings of Zn, Ga and O in crystalline oxides and hydroxides, r²SCAN's median miss was 20%, which misses our bar of 15%, LAK's 20% and HSE06's 18%. r²SCAN's were 20 to 26% too small at three Ga, 43% at the one Zn, and up to 17% too large at three O. With semicore potentials, which we tried afterwards, its median miss was 18%. We found none at In or H, or in a film.", "series": "Quadrupole couplings: added H atoms in amorphous In–Ga–Zn oxide (In:Ga:Zn = 5:1:3)", "cell": {"name": "cell 2, site 151", "atoms_with_no_defect": "In40 Ga8 Zn24 O96", "side_Å": 12.97, "film's_density_g/cm³": 6.31}, "charge": "−1", "hydrogen_is": "H on metal", "atoms_within_4_Å_of_the_defect_or_described_below,_by_their_numbers_in_this_cell,_xyz_in_Å": "H 168: 0.00 0.00 0.00; Zn 51: 1.07 0.16 1.29; Zn 67: -0.88 -1.47 0.40; Zn 64: 1.04 -0.30 -1.61; O 122: 2.39 0.41 -0.32; O 151: -0.08 -2.01 -1.47; O 85: -1.52 2.00 -0.37; O 145: -0.70 -0.60 2.41; O 109: -2.62 -0.56 0.30; O 136: 0.41 1.04 -2.92; O 158: 1.97 -1.88 1.75; In 1: -0.26 2.75 -1.78; In 36: -2.93 0.70 -1.43; O 79: 1.31 3.15 -0.41; O 101: -0.69 -3.23 1.31; O 78: 2.02 0.87 2.85; Ga 40: 2.88 2.17 -0.35; O 81: -2.13 -0.60 -2.92; In 22: -2.76 -0.19 2.55; In 17: 0.17 -2.39 3.08; Ga 47: -2.16 3.11 0.98; O 104: 2.56 -0.65 -2.98", "about_this_form": ["This form came from a search for H on metal, which usually isn't the lowest at this charge: in r²SCAN a hydroxyl beside a metal–metal bond is often lower."], "nuclei": [{"nucleus": "²H of atom 168", "is": "an H on metal", "neighbours_(and_how_many_O_each_metal_has)": "Zn at 1.68 Å (4 O), Zn at 1.76 Å (4 O), Zn at 1.94 Å (4 O); nearest O at 2.44 and 2.50 Å", "C_Q_MHz": {"r²SCAN": -0.036, "LAK": -0.037, "HSE06": -0.037}, "η": {"r²SCAN": 0.64, "LAK": 0.63, "HSE06": 0.62}}, {"nucleus": "¹⁷O of atom 145", "is": "the most changed O within 4 Å", "neighbours_(and_how_many_O_each_metal_has)": "In at 2.10 Å (6 O), In at 2.11 Å (6 O), Zn at 2.20 Å (4 O), Zn at 2.22 Å (4 O)", "from_the_defect_Å": 2.58, "in_the_perfect_film": "Zn at 1.93 Å (4 O), Zn at 2.11 Å (4 O), In at 2.18 Å (6 O), In at 2.20 Å (6 O)", "moved_from_there_Å": 0.24, "in_the_perfect_film_in_r²SCAN": {"C_Q_MHz": -3.56, "η": 0.89}, "C_Q_MHz": {"r²SCAN": -3.86, "LAK": -3.61, "HSE06": -4.12}, "η": {"r²SCAN": 0.94, "LAK": 0.95, "HSE06": 0.9}}, {"nucleus": "⁶⁷Zn of atom 51", "is": "the nearest metal to an H on metal", "neighbours": "O at 1.96, 2.09, 2.22 and 2.29 Å; H at 1.68 Å; nearest metal Zn at 2.70 Å", "from_the_defect_Å": 1.68, "in_the_perfect_film": "O at 1.90, 1.93, 1.95 and 2.47 Å; nearest metal Zn at 2.84 Å", "moved_from_there_Å": 0.25, "in_the_perfect_film_in_r²SCAN": {"C_Q_MHz": 40.6, "η": 0.45}, "C_Q_MHz": {"r²SCAN": 32.3, "LAK": 33.2, "HSE06": 33.4}, "η": {"r²SCAN": 0.64, "LAK": 0.64, "HSE06": 0.67}}], "other_atoms_within_4_Å": {"columns": "the atom (and its neighbours), its distance from the defect in Å, C_Q in MHz in the perfect film in r²SCAN, the same here in r²SCAN, LAK and HSE06, and η here in r²SCAN", "rows": ["Zn 67 (4 O and 1 H, was 4 O) 1.76 29.5 13.5 13.8 13.6 0.81", "Zn 64 (4 O and 1 H, was 4 O) 1.94 17.9 12.5 12.7 12.7 0.46", "O 122 (GaZn2) 2.44 5.11 3.55 3.38 3.66 0.74", "O 151 (InGaZn2, was GaZn2) 2.50 4.50 3.06 2.89 3.18 0.22", "O 85 (In2Ga) 2.54 4.18 5.29 5.00 5.56 0.59", "O 109 (In3Zn) 2.70 2.25 2.25 2.15 2.32 0.08", "O 136 (In2Zn2) 3.13 1.83 -2.12 -1.99 -2.28 0.69", "O 158 (InGaZn2) 3.24 -4.43 -4.34 -4.20 -4.48 0.43", "In 1 (5 O) 3.28 -278 -274 -271 -288 0.74", "In 36 (6 O) 3.34 124 132 131 140 0.61", "O 79 (InGaZn) 3.44 4.53 4.73 4.37 4.96 0.34", "O 101 (In2Zn2) 3.55 2.50 2.26 2.09 2.38 0.41", "O 78 (In2Zn2) 3.60 -1.64 -1.96 -1.76 -2.06 0.78", "Ga 40 (4 O) 3.62 10.6 -9.7 -9.7 -10.2 0.38", "O 81 (In3) 3.67 6.34 6.15 5.72 6.45 0.23", "In 22 (6 O) 3.76 -179 -168 -167 -179 0.54", "In 17 (6 O) 3.90 146 167 164 176 0.32", "Ga 47 (4 O) 3.91 -10.9 11.4 11.4 11.9 0.84", "O 104 (GaZn3) 3.98 -1.59 1.98 1.92 2.05 0.83"]}, "run_times": ["r²SCAN ground state, with core levels and field gradients, in VASP, 2 runs (168 to 169 atoms): 513 to 593 s each on 16 vCPUs (Intel Xeon).", "LAK ground state, with core levels and field gradients, in VASP (169 atoms): 995 s on 16 vCPUs (AMD EPYC).", "HSE06 ground state, with core levels and field gradients, in VASP (169 atoms): 3,736 s on 16 vCPUs (AMD EPYC)."]}